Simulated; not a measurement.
{"formula": "Cu2ZnSiTe2Se2", "space_group": "C2", "property": "electric field gradients and quadrupole couplings", "method": {"name": "r²SCAN", "program": "dft", "known_error": "In our tests on 74 crystals, 83 quadrupole couplings of various elements lay typically 10% from the measured ones, and within 25% four times in five, though small ones can be far off."}, "notes": ["The gradients are for atoms at rest. Vzz is the tensor's principal value of largest size. A coupling is the size of eQVzz/h, for the isotope's tabulated quadrupole moment Q (Stone, IAEA, INDC(NDS)-0833, 2021).", "Spin–orbit coupling is left out, which can move the gradients at and beside Te. In our tests it moved some heavy elements' by next to nothing, and Bi's in Bi₂Se₃ by over half.", "The remaining notes are on the crystal's structure and ground state.", "r²SCAN puts Cu's and Ag's filled d levels too high, so such a compound's gap is typically 0.6 to 1.1 eV too narrow, and can close."], "caution": "Some of these results are doubtful; see the notes after them.", "values": {"sites": {"Cu": {"Vzz_1e21_V_per_m2": -1.41, "asymmetry": 0.12, "Vzz_axis": "at 43° to its shortest bond (to Se)", "isotope": "63Cu", "quadrupole_coupling_size_MHz": 7.51, "highest_NQR_line_MHz": 3.76}, "Zn": {"Vzz_1e21_V_per_m2": 1.87, "asymmetry": 0.04, "isotope": "67Zn", "quadrupole_coupling_size_MHz": 5.52, "highest_NQR_line_MHz": 1.66}, "Si": {"Vzz_1e21_V_per_m2": 0.37, "asymmetry": 0.89}, "Te": {"Vzz_1e21_V_per_m2": 41.2, "asymmetry": 0.42}, "Se": {"Vzz_1e21_V_per_m2": 24.1, "asymmetry": 0.52}}}, "structure": {"cell": {"a": 12.779, "b": 5.76, "c": 5.737, "beta": 115.88}, "sites": [["Cu", "4c", 0.2498, 0, 0.2779], ["Zn", "2a", 0, 0.4869, 0], ["Si", "2b", 0, 0.0264, 0.5], ["Te", "4c", 0.1314, 0.7658, 0.8697], ["Se", "4c", 0.1234, 0.2446, 0.3836]], "relaxed_in": "r²SCAN", "starting_structure": "a calculated one from the Open Quantum Materials Database"}, "ground_state": {"method": "r²SCAN", "program": "dft", "energy_above_hull_meV_per_atom": 37, "magnetic_order": "none"}, "notes_on_the_results": {"notes": ["Among the atoms of Cu, Vzz lies along 2 different directions.", "By Löwdin's projections, Cu's d orbitals hold 9.84 electrons, and dxy + dx²−y² − (dxz + dyz)/2 − dz² is −0.01, with z along the axis of Vzz. These counts move charge from anions to cations, so they compare only between sites with like neighbours, and to about 0.03 electron. A positive imbalance makes Vzz more positive, but uneven p orbitals, which aren't counted, often outweigh it.", "Where the asymmetry is near 1, Vzz's sign and axis say little."]}, "run_times": {"this_property": ["r²SCAN single point with electric field gradients (8 atoms, 200 k-points): 26 s on 4 vCPUs (AMD EPYC).", "r²SCAN single point (8 atoms, 200 k-points): 31 s on 4 vCPUs (AMD EPYC).", "Together these used 3.8 vCPU-minutes."]}}